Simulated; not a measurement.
{"formula": "HfI2Br2", "space_group": "P2/c", "property": "refractive index and optical absorption", "method": {"name": "r²SCAN+rVV10 by independent particles, moved to HSE06's gap, without excitons, local fields, phonons or spin–orbit coupling", "program": "dft", "known_error": "In our tests on 54 crystals with direct gaps over 1.2 eV, it missed the refractive index measured below the gap by 3% on average, while Abbe numbers were about a quarter too high, and absorption near the edge was often only half the measured."}, "notes": ["Local fields would lower the index and the absorption most for light polarised perpendicular to its chains. If p, d or f levels of I form a band edge, spin–orbit coupling mixes them, which can shrink the spread between polarisations.", "The onsets share the error of HSE06's gap. In our tests on 150 semiconductors to which it gave 1 to 4 eV, HSE06 missed the measured gap by 0.3 eV on average, and was up to about 1 eV too narrow in ionic ones.", "Coordinates of k are in the reciprocal axes of the conventional cell.", "The remaining notes are on the crystal's structure and ground state.", "The gap of a halide in r²SCAN+rVV10 is typically 25 to 35% too narrow, by our tests.", "With spin–orbit coupling a gap in r²SCAN+rVV10 is usually too narrow, so it needn't be nearer the real one than the gap without."], "caution": "Some of these results are doubtful; see the notes after them.", "values": {"refractive_index_at_long_wavelengths": 2.15, "electronic_permittivity": 4.61, "refractive_index_at_589_nm": 2.26, "refractive_index_at_589_nm_by_polarisation": {"along b": 2.19, "at 35° from a": 2.26, "at 16° from c": 2.32}, "birefringence_at_long_wavelengths": 0.096, "birefringence_at_589_nm": 0.137, "abbe_number": 13, "onset_of_direct_absorption_at_1_per_μm_eV": 3.36, "onset_above_band_gap_eV": 0.14, "onset_of_direct_absorption_at_10_per_μm_eV": 3.77, "direct_absorption_at_589_nm_per_μm": 0, "efficiency_of_an_ideal_solar_cell_0.5_μm_thick_by_direct_absorption_percent": 1.8}, "structure": {"cell": {"a": 7.054, "b": 7.872, "c": 6.963, "beta": 109.5}, "sites": [["Hf", "2e", 0, 0.1682, 0.25], ["I", "4g", 0.2402, 0.1223, 0.9956], ["Br", "4g", 0.2442, 0.3691, 0.4738]], "relaxed_in": "r²SCAN+rVV10", "starting_structure": "a calculated one, made by putting other elements into a structure from the Materials Project or the Crystallography Open Database and relaxing it with the learned potential PET-OMat"}, "ground_state": {"method": "r²SCAN+rVV10", "program": "dft", "energy_above_hull_meV_per_atom": 8, "magnetic_order": "none"}, "notes_on_the_results": {"notes": ["Every transition is moved up by 0.64 eV, which makes the least direct gap 3.35 eV, as in HSE06. The band gap in HSE06 is 3.21 eV, and without phonons nothing is absorbed between the two.", "The transition across r²SCAN+rVV10's least direct gap, at the zone-boundary point k = (0, 0.5, 0), is allowed: its Kane energy 2|p|²/m is 1.12 eV, as a mean over polarisations.", "Some polarisation reaches 1 per μm at 3.35 eV, and at 3.68 eV all of them do, a spread of 0.33 eV. The first polarisation lies at 23° from c and the last along b, 90° apart.", "Up to 10 eV, the mean ε₂, smoothed by 0.1 eV, has peaks of 7.2 at 4.7 eV, 4.6 at 6.1 eV and 5.3 at 8.4 eV.", "Spin–orbit coupling, which is left out, narrows the least direct gap by 0.19 eV, and may move the onsets by as much."]}, "run_times": {"this_property": ["HSE06 single point with band energies (10 atoms, 36 k-points, bands at 9 k-points): 37 s on 16 vCPUs (Intel Xeon).", "r²SCAN+rVV10 single point with independent-particle optics (10 atoms, 48 k-points, 146 bands, k·p interpolation between the k-points): 2.1 min on 4 vCPUs (Intel Xeon).", "r²SCAN+rVV10 single point with independent-particle optics (10 atoms, 48 k-points, 1 k-point for the optics, 35 empty bands): 52 s on 4 vCPUs (Intel Xeon).", "Together these used 22 vCPU-minutes."]}}